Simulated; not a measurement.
{"formula": "Ti2TaB4", "space_group": "Immm", "property": "orbital make-up of the electronic states", "method": {"name": "r²SCAN, with Löwdin's projections of the states", "program": "our DFT code", "known_error": "In our tests on 61 crystals, our DFT code and VASP agreed within 0.05 eV on a centre and 1 point on a share nine times in ten, but another choice of orbitals often changes a share by 10 to 60% of itself, and typically moves a centre by 0.1 eV, or by 0.3 for an early metal's d and 0.7 for a metal's p."}, "notes": ["Our DFT code projects the states on free atoms' orbitals, made orthogonal by Löwdin's method, and our own script averages over energy, so counts and shares are approximate.", "A shell's centre is the mean energy of the middle 80% of its filled states, over all its element's atoms, and its marks are the means around their 10% and 90% points. Its count includes its share of the bonds, so a formally empty shell has one too.", "Energies are from the Fermi level, and states are counted down to −17 eV. A shell may have gaps between its marks, so its centre is a mean and needn't be a level. Weight in a distant band can pull a mark far out, and the centre too.", "Densities of states are of both spins, and are converged to about 5%, except beside narrow peaks and in dips. Those at the Fermi level are averaged over about 0.1 eV, so beside a steep edge they take in its tail.", "The rest of the states lies in shells that aren't named, such as most elements' outer s, or in no orbital, as between the atoms. Most metals' empty p shells aren't projected on, so their neighbours' counts and shares take in part of that weight.", "These states are calculated without spin–orbit coupling, which would split Ta 5d."], "values": {"filled_shells": {"Ti 3d": {"electrons_per_atom": 2.9, "centre_eV": -2.0, "lower_mark_eV": -5.6, "upper_mark_eV": -0.4}, "Ta 5d": {"electrons_per_atom": 3.9, "centre_eV": -4.21, "lower_mark_eV": -9.7, "upper_mark_eV": -1.2}, "B 2p": {"electrons_per_atom": 2.6, "centre_eV": -4.72, "lower_mark_eV": -9.4, "upper_mark_eV": -2.0}}, "states_at_the_fermi_level_per_eV_per_atom": 0.28, "mean_states_per_eV_per_atom_in_ranges_from_the_fermi_level": {"−1.5 to 0 eV": 0.37, "−0.3 to 0 eV": 0.29, "0 to 0.3 eV": 0.25, "0 to 1.5 eV": 0.26}, "shares_at_the_fermi_level_percent": {"Ti 3d": 65, "Ta 5d": 19, "B 2p": 13, "the rest": 4}, "states_at_the_fermi_level_per_eV_per_atom_of_its_element": {"Ti 3d": 0.62, "Ta 5d": 0.36, "B 2p": 0.063}}, "structure": {"cell": {"a": 3.055, "b": 3.275, "c": 13.801}, "sites": [["Ti", "4i", 0, 0, 0.1864], ["Ta", "2b", 0, 0.5, 0.5], ["B", "4i", 0, 0, 0.3661], ["B", "4j", 0.5, 0, 0.4336]], "relaxed_in": "r²SCAN", "starting_structure": "a calculated one from the Open Quantum Materials Database"}, "ground_state": {"method": "r²SCAN", "program": "our DFT code", "energy_above_hull_meV_per_atom": 50, "magnetic_order": "none"}, "notes_on_the_results": {"notes": ["Within 1.5 eV of the Fermi level the density of states, per eV and atom and averaged over about 0.1 eV, is highest (0.73) at −0.60 eV. It stays above half of that from −0.83 to −0.43 eV. Within 1.5 eV of the Fermi level it is lowest (0.13) at +0.45 eV."]}, "run_times": {"this_property": ["Our DFT code, r²SCAN single point with density of states (7 atoms, 12×12×12 k-mesh, 22×22×22 k-mesh for the density of states): 22 s on 16 vCPUs (AMD EPYC)."]}}